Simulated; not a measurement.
{"title": "HF breaking the last Si–Ge back bond of (*Ge)SiCl₃, with H₂O as the proton's relay, on Ge(111), with one H on each top Ge atom", "sort": "cleavage of the last back bond", "process": "chemical etching, by neutral molecules or atoms in a vacuum, with no ions, light or solvent", "equation": "(*Ge)SiCl₃ + HF(g) + H₂O(g) → *GeH + H₂O(g) + SiCl₃F(g)", "notation": "A star marks an atom that is bound to the rest of the solid, a dot a dangling bond, and (g) one molecule or atom in the gas.", "surface": "Ge(111), with one H on each top Ge atom. In place of one H, a further Si atom with Cl, Cl and Cl was bound to the surface.", "molecules": ["HF, hydrogen fluoride", "H₂O, water"], "series": [{"series": "A molecule breaks one of a surface atom's bonds (the etchant: HF; the surface: Ge(111), with one H on each top Ge atom; the site: 1; the bond: to *Ge (a back bond); the atom's end groups: Cl₃; the atom's bonds to the solid: 1; the added atom: Si)", "what_changes": "the proton's relay", "here": "H₂O"}, {"series": "A molecule breaks one of a surface atom's bonds (the etchant: HF; the proton's relay: H₂O; the surface: Ge(111), with one H on each top Ge atom; the site: 1; the bond: to *Ge (a back bond); the atom's bonds to the solid: 1; the added atom: Si)", "what_changes": "the atom's end groups", "here": "Cl₃"}], "method": {"slab": "The slab was cut from the bulk crystal, with 3 bilayers and an H-capped back. The lowest bilayer and its H are held. For this record DFT relaxed all but the 27 held atoms of the slab's 75 (Ge₅₄SiH₁₇Cl₃), in a periodic cell of 12.00 by 12.00 Å at 120° (1.25 nm²) that is 30 Å high. The cell's sides and the held atoms' places were set beforehand, with our DFT code, another plane-wave PAW code.", "dft": "Plane-wave PAW DFT in VASP 6.6.1, with a cutoff of 500 eV, a 2×2 mesh of k-points shifted from Γ by 0.5 and 0.5 of a step, Gaussian smearing of 0.01 eV and a dipole correction. Each gas is one molecule in a box, at the same cutoff. The PAW datasets are VASP's Cl_h, F_GW_new, Ge_GW, Ge_d, H_GW, O_GW_new and Si, whose projectors are applied in real space on slabs. Of an element's two, the one with the d shell as valence is for its atoms in the bonds that the search named, those that leave, those bound to N, O or F before the step, and a gas's. Structures were converged on r²SCAN+rVV10's own forces, to 0.045 eV/Å unless a doubt says otherwise, by our optimiser, in which a learned potential only chooses the next point. Each energy is then a single point from a fresh start, with its total moment held at a whole number. Where a closed shell on a slab had orbitals that polarise easily, or a narrow gap, a start with opposed moments was tried too, and a triplet if that won, if the gap was narrow or, in r²SCAN+rVV10, if one atom had filled and empty levels close together. A molecule with a small gap was tried at other total moments. Other methods began from r²SCAN+rVV10's moments, and on a slab kept an open shell's total. The lowest state is given, and that search can miss a lower one. The values in HSE06-D3(BJ), rev-vdW-DF2 and RPBE are such single points on r²SCAN+rVV10's structures, and not those methods' own minima or saddles. RPBE has no dispersion term, so can put a state that dispersion binds, as it does a large adsorbed molecule, far too high. Short launches in RPBE start each run, seed its spins, and print the charges of r²SCAN+rVV10's orbitals, which they then hold still. Their energies and forces, of which VASP can warn, aren't used. HSE06's exact exchange is on VASP's coarser grid (PRECFOCK = Fast), which by an estimate puts about 1% of such cases off by 0.02 to 0.05 eV, or over 10% of a small value.", "search": "Paths were searched with the potential PET-MAD (PET-MAD-S 1.6, learned from r²SCAN without spin), with D3(BJ) added. From 1 choice of reacting atoms it relaxed 158 poses with the bonds half made, tried to climb from 8 of them to saddles, and drove the bonds from 16 other starts, and found 5 paths, repeats included. 3 of the lowest paths were then tried in DFT. The record gives one that runs downhill from the gas if there is one, and otherwise the lowest, preferring those without side reactions. Each saddle has a negative curvature in DFT, and was followed down on both sides. A lower path, or another reaction altogether, may exist. Any barrier between the gas and the path's start wasn't searched for in DFT. Beside those counts, a second search from 27 new starts, with another learned potential, offered DFT two further paths. The path that is given came from it. The lowest product was also sought by a second search, from new starts.", "clusters": "A value “on a cluster” is the slab's in HSE06-D3(BJ), plus the named method's less HSE06-D3(BJ)'s on H12Cl3FGe4OSi, which is cut from each structure around the reacting atoms, with H on its 9 cut bonds. A gas is its own cluster. Those runs are PySCF's, all-electron and scalar-relativistic (X2C), with density fitting and no counterpoise correction. The functionals are in x2c-TZVPPall with added diffuse functions, and the VV10 and rVV10 terms are evaluated on densities that were converged without them. Whatever the cluster leaves out, such as most of a molecule's binding by dispersion, stays the hybrid's. As a test of the cut, the change from r²SCAN+rVV10 to HSE06-D3(BJ) in the barrier differs by 0.01 eV between cluster and slab, or 1% of that value. In six steps of deposition, ωB97M-V's values on a cluster lay a mean 0.07 eV (6%) from its values on the whole slab in our DFT code, mostly binding more, and 0.19 eV (25%) for one adsorption.", "zero_point_terms": "They are harmonic, from the vibrations of 13 atoms at and around the reacting bonds, with all the others held. DFT's are from central differences of 0.03 Å, which soften the turning of an X–H, so that a free H₂'s or HF's reads up to about 200i cm⁻¹. "}, "known_errors": ["Where 17 saddles from the same search were set against experiments, mostly for small molecules on silicon and metals, r²SCAN+rVV10's energy from the gas was off by 0.38 eV on average (70% of their mean size), and too low in 16. Against seven measured activation energies of eliminations from silanes, halodisilanes and germanes in the gas, r²SCAN+rVV10 with zero-point terms was off by 0.18 eV on average (8%), and missed our mark on the changes between like reactions (0.28 eV off, or about 100% of their mean size). On those molecules ωB97M-V (7%) and CCSD(T) (5%) met our marks. The highest step of one atom's removal didn't predict the measured activation energies of eight whole etches of Si and SiO₂, and missed our mark. Three of those, all by halogens or their atoms, had a stage for which no path to a stable product was found, and the other five were off by 0.8 eV on average (about 80%). These checks, and any counts of repeated searches, are from calculations in our DFT code, another code. The quickest 26 of 28 steps that were searched afresh in both codes had the same sort of outcome, though in one a search found only a part of the path. Their r²SCAN+rVV10 barriers and other energies differed by a mean 0.018 eV (under 2%), and by at most 0.05 eV but for two reaction energies (0.13 and 0.28 eV), whose searches probably found different products. The other 2 weren't compared.", "In a random 44 steps with a whole barrier, a harder search from another seed moved that by a mean 0.04 eV (3%), and lowered no highest saddle by over 0.05 eV, but in two it found only a barrier 0.3 or 0.5 eV (5 or 48%) higher. Of eight with a partial or stray path, it lowered one by 1.05 eV (75% of those barriers' mean). Of 11 with no barrier, it gave a saddle in one. ", "Energies are electronic ones, extrapolated to no smearing, with no zero-point, thermal or entropy terms and no spin–orbit coupling. They hold for this slab and coverage, and the slab's size wasn't varied for this case."], "reacting_bonds": {"mechanism_searched": "The reacting Si atom gains F, and the Ge atom from which it parts gains H. The proton goes by way of H₂O, which takes it and gives up one of its own.", "site_and_mechanism": "by a relay", "bonds_to_form": ["Si72–F76", "O78–H77", "Ge46–H79"], "bonds_to_break": ["F76–H77", "O78–H79", "Si72–Ge46"]}, "outcome": "Two saddles were found on the path.", "values": [{"quantity": "barrier", "definition": "The energy of saddle 2 less that of the adsorbed complex. It's the path's largest rise from a minimum to a later saddle. The path itself starts 0.06 eV above the latter, and no barrier between those two was calculated.", "eV": {"r²SCAN+rVV10": 1.55, "HSE06-D3(BJ)": 1.83, "rev-vdW-DF2": 1.5, "RPBE": 1.7, "ωB97M-V on a cluster": 1.8}, "agreement": "The slab's 3 methods with dispersion span 0.33 eV, or 21% of r²SCAN+rVV10's value.", "zero_point_term_to_add_eV": {"r²SCAN+rVV10": 0.0}}, {"quantity": "saddle's energy from the gas", "definition": "The energy of saddle 2 less that of the reactants apart. It's negative where the saddle lies below the gas's level.", "eV": {"r²SCAN+rVV10": 0.73, "HSE06-D3(BJ)": 1.07, "rev-vdW-DF2": 0.74, "RPBE": 1.45, "ωB97M-V on a cluster": 1.09}, "agreement": "The slab's 3 methods with dispersion agree on the sign, and span 0.34 eV, or 47% of r²SCAN+rVV10's value. RPBE, without dispersion, has the same sign as r²SCAN+rVV10.", "zero_point_term_to_add_eV": {"r²SCAN+rVV10": 0.14}}, {"quantity": "reverse barrier", "definition": "The energy of saddle 2 less that of the path's end. It's the largest such rise on the way back from the path's end.", "eV": {"r²SCAN+rVV10": 2.0, "HSE06-D3(BJ)": 2.03, "rev-vdW-DF2": 1.8, "RPBE": 2.5, "ωB97M-V on a cluster": 2.27}, "agreement": "The slab's 3 methods with dispersion span 0.23 eV, or 11% of r²SCAN+rVV10's value.", "zero_point_term_to_add_eV": {"r²SCAN+rVV10": 0.1}}, {"quantity": "adsorption energy", "definition": "The energy of the adsorbed complex less that of the reactants apart. It's negative where the gas binds, before it reacts. Only places near the reacting sites were searched.", "eV": {"r²SCAN+rVV10": -0.82, "HSE06-D3(BJ)": -0.75, "rev-vdW-DF2": -0.76, "RPBE": -0.26, "ωB97M-V on a cluster": -0.71}, "agreement": "The slab's 3 methods with dispersion agree on the sign, and span 0.07 eV, or 9% of r²SCAN+rVV10's value. RPBE, without dispersion, has the same sign as r²SCAN+rVV10.", "zero_point_term_to_add_eV": {"r²SCAN+rVV10": 0.15}}, {"quantity": "reaction energy", "definition": "The energy of the products apart less that of the reactants apart. It's negative where the step releases energy. The surface after was relaxed from this path's end, and may not be in its lowest form.", "eV": {"r²SCAN+rVV10": -0.87, "HSE06-D3(BJ)": -0.46, "rev-vdW-DF2": -0.65, "RPBE": -1.26, "ωB97M-V on a cluster": -0.71}, "agreement": "The slab's 3 methods with dispersion agree on the sign, and span 0.41 eV, or 47% of r²SCAN+rVV10's value. RPBE, without dispersion, has the same sign as r²SCAN+rVV10.", "zero_point_term_to_add_eV": {"r²SCAN+rVV10": 0.01}}, {"quantity": "reaction energy before anything leaves", "definition": "The energy of the path's end less that of the reactants apart.", "eV": {"r²SCAN+rVV10": -1.27, "HSE06-D3(BJ)": -0.96, "rev-vdW-DF2": -1.05, "RPBE": -1.06, "ωB97M-V on a cluster": -1.18}, "agreement": "The slab's 3 methods with dispersion agree on the sign, and span 0.31 eV, or 24% of r²SCAN+rVV10's value. RPBE, without dispersion, has the same sign as r²SCAN+rVV10.", "zero_point_term_to_add_eV": {"r²SCAN+rVV10": 0.04}}, {"quantity": "desorption energy of what leaves", "definition": "The energy of the products apart less that of the path's end. It includes the surface's relaxation afterwards, and no barrier to it was searched for.", "eV": {"r²SCAN+rVV10": 0.4, "HSE06-D3(BJ)": 0.5, "rev-vdW-DF2": 0.4, "RPBE": -0.2, "ωB97M-V on a cluster": 0.46}, "agreement": "The slab's 3 methods with dispersion agree on the sign, and span 0.10 eV, or 25% of r²SCAN+rVV10's value. RPBE, without dispersion, has the opposite sign to r²SCAN+rVV10.", "zero_point_term_to_add_eV": {"r²SCAN+rVV10": -0.03}}], "rate_constants": {"about": "log₁₀ of rates in s⁻¹ over one saddle at one site, by harmonic transition-state theory. Each takes its method's energies, and r²SCAN+rVV10's quantum vibrations of the atoms that the zero-point terms cover, with those under 50 cm⁻¹ raised to that. The spread is that of the methods with dispersion. It isn't the whole error, since tunnelling, other paths, anharmonic motion and the other atoms' entropy are left out. None is given where a barrier is too low for the theory, or from a molecule that the method binds by under 3kT. They haven't been checked against measurements, and aren't rates of growth or etching.", "tables": [{"of": "From the adsorbed complex over saddle 2. The molecule can desorb instead, so this doesn't rank gases by how readily they react.", "rates": [{"celsius": 25, "log10_per_second": {"r²SCAN+rVV10": -15.4, "HSE06-D3(BJ)": -20.0, "rev-vdW-DF2": -14.5, "RPBE": -17.9, "ωB97M-V on a cluster": -19.5}, "spread_in_decades": 5.5}, {"celsius": 250, "log10_per_second": {"r²SCAN+rVV10": -4.5, "HSE06-D3(BJ)": -7.1, "rev-vdW-DF2": -4.0, "RPBE": null, "ωB97M-V on a cluster": -6.9}, "spread_in_decades": 3.1}, {"celsius": 600, "log10_per_second": {"r²SCAN+rVV10": 1.2, "HSE06-D3(BJ)": -0.4, "rev-vdW-DF2": 1.5, "RPBE": null, "ωB97M-V on a cluster": -0.2}, "spread_in_decades": 1.9}]}, {"of": "Backwards from the path's end over saddle 2. The molecule can desorb instead, so this doesn't rank gases by how readily they react.", "rates": [{"celsius": 25, "log10_per_second": {"r²SCAN+rVV10": -25.7, "HSE06-D3(BJ)": -26.3, "rev-vdW-DF2": -22.3, "RPBE": null, "ωB97M-V on a cluster": -30.3}, "spread_in_decades": 8.0}, {"celsius": 250, "log10_per_second": {"r²SCAN+rVV10": -11.0, "HSE06-D3(BJ)": -11.3, "rev-vdW-DF2": -9.1, "RPBE": null, "ωB97M-V on a cluster": -13.6}, "spread_in_decades": 4.5}, {"celsius": 600, "log10_per_second": {"r²SCAN+rVV10": -3.3, "HSE06-D3(BJ)": -3.5, "rev-vdW-DF2": -2.2, "RPBE": null, "ωB97M-V on a cluster": -4.9}, "spread_in_decades": 2.7}]}]}, "notes": ["A separate search over sites and conformers found no product of this equation alone that lies more than 0.05 eV below this path's."], "states": {"about": "All of these are r²SCAN+rVV10's, unless a key names another method. An atom's number is its place in the cell, and a bonded neighbour is any atom within about 1.3 times the sum of the covalent radii, which at a saddle can be a mere contact. Energies count from the surface before the step, with any arriving gas far away. An imaginary wavenumber is from DFT's curvature along a direction that the optimiser's model gave, so its size is roughly a lower limit. Stiff vibrations are the harmonic ones above 1300 cm⁻¹, of the atoms around the reacting bonds alone. A slab's gap and edges are those of the whole thin slab at its k-points, surface states and underside included, so they aren't the material's own. Those points omit Γ, so they can overstate even the slab's gap, and serve only to compare states. Where a molecule has no bound empty level, its LUMO is a state of its box. The dipole is the whole cell's, and is positive where its positive end is on top. Bader's charges are left out where their basins were doubtful, and on a slab with covalent bonds between like atoms, where their signs can mislead. Hirshfeld's are on another scale, and are usually several times smaller. ", "in_order": [{"state": "the surface before the step", "is": "a minimum", "lengths_Å": {"Si72–Ge46": 2.37}, "bonded_neighbours_Å": {"Ge46": "Si72 2.37, Ge39 2.45, Ge40 2.45, Ge37 2.45", "Si72": "Cl75 2.05, Cl74 2.05, Cl73 2.05, Ge46 2.37"}, "hirshfeld_charges_e": {"Ge46": -0.02, "Si72": 0.26}, "gap_eV": {"r²SCAN+rVV10": 1.49, "HSE06-D3(BJ)": 1.82}, "band_edges_from_the_vacuum_eV": {"r²SCAN+rVV10": {"highest_filled": -4.97, "lowest_empty": -3.48}, "HSE06-D3(BJ)": {"highest_filled": -5.17, "lowest_empty": -3.35}}, "dipole_e_Å": -0.19}, {"state": "the first arriving gas", "is": "a molecule of HF", "lengths_Å": {"F76–H77": 0.92}, "stiff_vibrations_per_cm": [4055], "bonded_neighbours_Å": {"F76": "H77 0.92", "H77": "F76 0.92"}, "hirshfeld_charges_e": {"F76": -0.22, "H77": 0.22}, "homo_lumo_gap_eV": {"r²SCAN+rVV10": 9.72, "HSE06-D3(BJ)": 10.73}}, {"state": "the second arriving gas", "is": "a molecule of H₂O", "lengths_Å": {"O78–H79": 0.96}, "stiff_vibrations_per_cm": [1629, 3778, 3882], "bonded_neighbours_Å": {"O78": "H79 0.96, H80 0.96", "H79": "O78 0.96"}, "hirshfeld_charges_e": {"O78": -0.31, "H79": 0.15}, "homo_lumo_gap_eV": {"r²SCAN+rVV10": 7.19, "HSE06-D3(BJ)": 7.95}}, {"state": "the adsorbed complex", "is": "a minimum off the path, the lowest that was found with the gas whole, which may lie at another site", "energy_eV": -0.82, "lengths_Å": {"O78–H77": 1.6, "F76–H77": 0.96, "O78–H79": 0.97, "H80–Cl74": 2.53, "H79–H67": 1.98}, "stiff_vibrations_per_cm": [1627, 3269, 3684, 3759], "bonded_neighbours_Å": {"H67": "Ge50 1.56", "Cl74": "Si72 2.07", "F76": "H77 0.96", "H77": "F76 0.96", "O78": "H79 0.97, H80 0.97", "H79": "O78 0.97", "H80": "O78 0.97"}, "hirshfeld_charges_e": {"H67": -0.07, "Cl74": -0.06, "F76": -0.23, "H77": 0.12, "O78": -0.22, "H79": 0.14, "H80": 0.13}, "gap_eV": {"r²SCAN+rVV10": 1.49, "HSE06-D3(BJ)": 1.82}, "dipole_e_Å": -0.27}, {"state": "the path's start", "is": "a minimum", "energy_eV": -0.76, "lengths_Å": {"Si72–F76": 4.54, "O78–H77": 1.6, "Ge46–H79": 6.09, "F76–H77": 0.96, "O78–H79": 0.97, "Si72–Ge46": 2.37}}, {"state": "saddle 1", "is": "a saddle", "energy_eV": -0.12, "lengths_Å": {"Si72–F76": 1.73, "O78–H77": 1.01, "Ge46–H79": 4.44, "F76–H77": 1.72, "O78–H79": 1.01, "Si72–Ge46": 2.42}, "angles_deg": {"H77–F76–Si72": 110, "Ge46–Si72–F76": 88, "F76–H77–O78": 133, "H79–O78–H77": 104, "O78–H79–Ge46": 94, "Si72–Ge46–H79": 62}, "imaginary_wavenumber_per_cm": 312, "stiff_vibrations_per_cm": [1599, 1627, 2904, 2966, 3130], "bonded_neighbours_Å": {"Ge46": "Si72 2.42, Ge40 2.44, Ge39 2.45, Ge37 2.46", "Si72": "F76 1.73, Cl75 2.08, Cl73 2.13, Cl74 2.18, Ge46 2.42", "F76": "Si72 1.73", "H77": "O78 1.01", "O78": "H79 1.01, H80 1.01, H77 1.01", "H79": "O78 1.01"}, "hirshfeld_charges_e": {"Ge46": -0.01, "Si72": 0.27, "F76": -0.2, "H77": 0.15, "O78": -0.07, "H79": 0.15}, "gap_eV": {"r²SCAN+rVV10": 1.48, "HSE06-D3(BJ)": 1.82}, "dipole_e_Å": -0.38}, {"state": "intermediate 1", "is": "a minimum", "energy_eV": -0.22, "lengths_Å": {"Si72–F76": 1.69, "O78–H77": 1.05, "Ge46–H79": 4.47, "F76–H77": 2.32, "O78–H79": 1.0, "Si72–Ge46": 2.42}}, {"state": "saddle 2", "is": "a saddle", "energy_eV": 0.73, "lengths_Å": {"Si72–F76": 1.62, "O78–H77": 0.99, "Ge46–H79": 2.25, "F76–H77": 2.44, "O78–H79": 1.04, "Si72–Ge46": 3.08}, "angles_deg": {"H77–F76–Si72": 87, "Ge46–Si72–F76": 72, "F76–H77–O78": 95, "H79–O78–H77": 104, "O78–H79–Ge46": 166, "Si72–Ge46–H79": 63}, "stiff_vibrations_per_cm": [1573, 1601, 2298, 2818, 3261], "bonded_neighbours_Å": {"Ge46": "Ge39 2.48, Ge40 2.49, Ge37 2.49", "Si72": "F76 1.62, Cl75 2.05, Cl74 2.07, Cl73 2.10", "F76": "Si72 1.62", "H77": "O78 0.99", "O78": "H77 0.99, H80 1.02, H79 1.04", "H79": "O78 1.04"}, "hirshfeld_charges_e": {"Ge46": -0.08, "Si72": 0.38, "F76": -0.17, "H77": 0.15, "O78": -0.08, "H79": 0.11}, "gap_eV": {"r²SCAN+rVV10": 1.46, "HSE06-D3(BJ)": 1.79}, "dipole_e_Å": 0.19}, {"state": "the path's end", "is": "a minimum", "energy_eV": -1.27, "lengths_Å": {"Si72–F76": 1.58, "O78–H77": 0.96, "Ge46–H79": 1.54, "F76–H77": 2.91, "O78–H79": 2.77, "Si72–Ge46": 4.84}, "stiff_vibrations_per_cm": [1624, 2085, 3712, 3827], "bonded_neighbours_Å": {"Ge46": "H79 1.54, Ge39 2.43, Ge40 2.43, Ge37 2.44", "Si72": "F76 1.58, Cl74 2.01, Cl75 2.01, Cl73 2.02", "F76": "Si72 1.58", "H77": "O78 0.96", "O78": "H77 0.96, H80 0.97", "H79": "Ge46 1.54"}, "hirshfeld_charges_e": {"Ge46": 0.05, "Si72": 0.42, "F76": -0.16, "H77": 0.12, "O78": -0.3, "H79": -0.06}, "gap_eV": {"r²SCAN+rVV10": 1.48, "HSE06-D3(BJ)": 1.82}, "dipole_e_Å": 0.04}, {"state": "the surface after the step", "is": "a minimum", "lengths_Å": {"Ge46–H79": 1.54}, "stiff_vibrations_per_cm": [2041], "bonded_neighbours_Å": {"Ge46": "H79 1.54, Ge39 2.44, Ge40 2.44, Ge37 2.44", "H79": "Ge46 1.54"}, "hirshfeld_charges_e": {"Ge46": 0.05, "H79": -0.06}, "gap_eV": {"r²SCAN+rVV10": 1.49, "HSE06-D3(BJ)": 1.82}, "band_edges_from_the_vacuum_eV": {"r²SCAN+rVV10": {"highest_filled": -4.69, "lowest_empty": -3.2}, "HSE06-D3(BJ)": {"highest_filled": -4.86, "lowest_empty": -3.04}}, "dipole_e_Å": 0.0}, {"state": "the first leaving gas", "is": "a molecule of H₂O", "lengths_Å": {"O78–H77": 0.96}, "stiff_vibrations_per_cm": [1637, 3784, 3888], "bonded_neighbours_Å": {"H77": "O78 0.96", "O78": "H77 0.96, H80 0.96"}, "hirshfeld_charges_e": {"H77": 0.15, "O78": -0.31}, "homo_lumo_gap_eV": {"r²SCAN+rVV10": 7.19, "HSE06-D3(BJ)": 7.95}}, {"state": "the second leaving gas", "is": "a molecule of SiCl₃F", "lengths_Å": {"Si72–F76": 1.57}, "bonded_neighbours_Å": {"Si72": "F76 1.57, Cl73 2.01, Cl74 2.01, Cl75 2.01", "F76": "Si72 1.57"}, "hirshfeld_charges_e": {"Si72": 0.42, "F76": -0.18}, "homo_lumo_gap_eV": {"r²SCAN+rVV10": 7.49, "HSE06-D3(BJ)": 8.21}}]}, "structures": {"about": "Positions in Å of the reacting groups and the atoms that hold them, with the vacuum along +z. The minima and saddles are r²SCAN+rVV10's. The slab is periodic in its plane, so two bonded atoms may be printed a cell apart.", "the path's start": "Ge37 1.98 8.10 14.11; Ge39 4.00 4.60 14.08; Ge40 6.00 8.10 14.08; Ge46 4.00 6.93 14.85; Si72 4.01 6.94 17.22; Cl73 2.37 5.97 17.98; Cl74 5.67 6.00 17.98; Cl75 4.01 8.84 17.97; F76 0.08 9.22 17.28; H77 -0.70 8.78 17.61; O78 -2.03 8.05 18.12; H79 -2.52 7.58 17.43; H80 -2.67 8.67 18.51", "saddle 1": "Ge37 2.06 8.07 14.09; Ge39 4.04 4.63 14.15; Ge40 6.00 8.08 14.09; Ge46 4.04 6.93 15.00; Si72 4.17 7.18 17.41; Cl73 2.56 6.45 18.58; Cl74 5.25 5.29 17.57; Cl75 5.69 8.22 18.38; F76 3.29 8.66 17.24; H77 1.72 8.46 17.91; O78 0.81 8.85 17.69; H79 0.35 8.14 17.16; H80 1.06 9.60 17.06", "saddle 2": "Ge37 2.06 8.02 14.05; Ge39 4.01 4.68 14.16; Ge40 5.94 8.05 14.15; Ge46 3.98 6.93 15.20; Si72 5.14 7.54 17.99; Cl73 3.76 7.25 19.54; Cl74 5.82 5.62 17.66; Cl75 6.84 8.38 18.78; F76 4.53 8.91 17.38; H77 2.37 8.18 18.28; O78 1.91 8.20 17.40; H79 2.54 7.64 16.78; H80 1.93 9.14 17.01", "the path's end": "Ge37 2.01 8.07 14.07; Ge39 4.00 4.62 14.05; Ge40 6.00 8.08 14.08; Ge46 4.01 6.92 14.86; Si72 6.43 7.35 19.02; Cl73 5.27 7.84 20.60; Cl74 6.16 5.42 18.53; Cl75 8.37 7.74 19.40; F76 5.97 8.25 17.81; H77 3.23 8.59 18.73; O78 2.46 8.29 18.23; H79 3.99 6.90 16.39; H80 2.33 8.99 17.57"}, "run_times": ["relaxations with the learned potential PET-MAD and D3(BJ) (75 atoms): 58 s on 8 vCPUs (AMD EPYC).", "search for the step's paths with the learned potential PET-MAD and D3(BJ) (80 atoms): 3,695 s on 16 vCPUs (AMD EPYC).", "starts for a second search with the learned potential PET-MAD and D3(BJ) (80 atoms): 144 s on 8 vCPUs (Intel Xeon).", "searches for saddles and their ends with a learned potential, and not DFT (80 atoms): 156 s on one shared H100.", "single points on a second search's paths with the learned potential PET-MAD and D3(BJ) (80 atoms): 96 s on 4 vCPUs (Intel Xeon).", "search for the lowest product with the learned potential PET-MAD and D3(BJ), 2 runs (77 to 80 atoms): 90 to 136 s each on 16 vCPUs (AMD EPYC).", "first guesses at the step's saddles with the learned potential PET-MAD and D3(BJ) (77 atoms): 225 s on 16 vCPUs (AMD EPYC).", "relaxations with a learned potential, and not DFT (72 atoms): 10 s on one shared H100.", "checks of the proposed structures with the learned potential PET-MAD and D3(BJ) (77 atoms): 17 s on 8 vCPUs (Intel Xeon).", "single points of a molecule or a capped cluster in HSE06-D3(BJ), ωB97M-V, r²SCAN+rVV10, in a triple-zeta basis, in PySCF, 5 runs (17 to 22 atoms): 159 to 258 s each on 16 vCPUs (AMD EPYC, Intel Xeon).", "single points of a molecule or a capped cluster in HSE06-D3(BJ), ωB97M-V, r²SCAN+rVV10, in a triple-zeta basis, in PySCF, 5 runs (2 to 14 atoms): 10 to 105 s each on 8 vCPUs (AMD EPYC, Intel Xeon)."]}